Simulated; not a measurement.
{"formula": "Mg3ZnO4", "space_group": "Cmmm", "property": "point defect", "of": {"defect": "Li on Mg's site", "site": ["Mg", "2a", 0, 0, 0]}, "method": {"name": "HSE06 supercell at one k-point, with the atoms held where r²SCAN left them after a search in PBEsol, and corrected for its size", "program": "VASP 6.6.1, with our DFT code for the band gap and the permittivities, and pydefect 0.10.1 for the correction", "known_error": "Only two deep acceptors' levels were checked, which were 0.06 and 0.13 eV deeper than measured; it binds localised holes less deeply than our study in r²SCAN, by up to 2 eV in the widest gaps."}, "notes": ["Only the nearest neighbours are listed, so longer bonds may be left out.", "The remaining notes are on the crystal's structure and ground state.", "The gap in r²SCAN is typically 20 to 30% too narrow, by our tests."], "caution": "Some of these results are doubtful; see the notes after them.", "values": {"host_band_gap_eV": 5.29, "stable_charges": [0, -1], "further_charges_may_be_stable": true, "transition_levels": [{"charges": "0/-1", "above_valence_band_eV": null, "below_conduction_band_eV": null}]}, "structure": {"cell": {"a": 5.965, "b": 8.44, "c": 2.987}, "sites": [["Mg", "2a", 0, 0, 0], ["Mg", "4f", 0.25, 0.25, 0.5], ["Zn", "2b", 0.5, 0, 0], ["O", "4h", 0.2452, 0, 0.5], ["O", "4i", 0, 0.2473, 0]], "relaxed_in": "r²SCAN", "starting_structure": "a calculated one from the Alexandria database"}, "ground_state": {"method": "r²SCAN", "program": "our DFT code", "energy_above_hull_meV_per_atom": 24, "magnetic_order": "none"}, "notes_on_the_results": {"notes": ["Charges from +1 to −1 were calculated, in a supercell of 96 atoms whose images lie 10.3 Å apart. There, at one mean-value k-point, away from Γ, VASP relaxed ten defect structures with PBEsol, and then, with r²SCAN, the best at each charge that the defect held. A relaxation stops, often at its first step in the second functional, once it is predicted to gain under 4 meV more in the first or 8 meV in the second, and that gain is counted. One that runs out of steps may have up to 50 meV left. The size correction (after Kumagai and Oba) uses a static permittivity of 12.0 to 12.8 by axis. Of two sites it is on the one that is lowest at a charge of −1, by 0.07 eV in PBEsol. Its other charges were started only there, and on another site its levels may differ.", "VASP then ran HSE06 on two of the defect's structures and on the perfect cell, with the atoms held. Those are the states that were stable in r²SCAN or might become so, and the hybrid hasn't tested any other charge. The valence-band top is the perfect cell's highest level, moved by r²SCAN's step from its k-point to the true top, and the gap of 5.3 eV is HSE06's by our DFT code.", "As the Fermi level rises through the gap, the defect's charge goes from 0 to −1. (0/−1) isn't settled: at a charge of 0, the study in r²SCAN, with self-interaction taken out, traps its hole, and the hybrid binds it less than that study does, and by under 0.6 eV if at all, on a structure from that study. It isn't known whether the defect can turn positive.", "Counting from the valence-band top, the study from r²SCAN's energies, in the same gap, has (0/−1) at 1.18 eV. That study's energy at a charge of 0 isn't plain r²SCAN's, whose self-interaction tends to spread a carrier. The trapped hole's energy is taken from its orbital, as calculated in the same structure without that carrier.", "At a charge of −1, it has 6 O at 2.12 to 2.15 Å, where Mg had 6 O at 2.09 Å.", "With self-interaction taken out, the study in r²SCAN traps a hole 1.18 eV from the valence-band top, at a charge of 0. Methods can differ by half an eV or more on such a carrier, even on one structure.", "These further numbers aren't settled. A state at a charge of 0 isn't counted, since a carrier is bound less than in r²SCAN with its self-interaction taken out. If it is counted, then by HSE06's own states, at 0 and −1, (0/−1) lies 0.53 eV above the valence-band top.", "No starting structure put a second hole into the first one's distortion, so a state with two may lie lower than any here, which would deepen its level or add one.", "HSE06 often makes so wide a gap too narrow, by a few tenths of an eV or, in the widest, by over 2 eV, so levels may lie further from one edge or both than is given, and one just inside the true gap may be missed.", "Another form of this crystal is 1 meV per atom lower, so this one may be unstable to a distortion that this supercell can't hold."]}, "run_times": {"this_property": ["Our DFT code, r²SCAN single point (8 atoms, 120 k-points): 3 s on 4 vCPUs (AMD EPYC).", "Our DFT code, HSE06 single point with band energies (8 atoms, 105 k-points, bands at 4 k-points): 17 s on 16 vCPUs (Intel Xeon).", "Our DFT code, r²SCAN single point with band energies (8 atoms, 250 k-points, bands at 4 k-points): 4 s on 4 vCPUs (AMD EPYC).", "Our DFT code, r²SCAN DFPT Γ-point phonons, permittivity and Born charges with their ground state (8 atoms, 120 k-points, further k-points of its own for the field's response): 10 s on 16 vCPUs (AMD EPYC).", "pydefect, finite-size charge corrections, 14 runs: 1 to 5 s each on 4 vCPUs, summing to 37 s.", "Its runs, timed or not, include those on the perfect crystal, and the semilocal search for the defect's structures."]}}